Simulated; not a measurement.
{"material": "AlN with Be on 6.25% of the cation sites and compensating vacancies on 2.08% of the N sites, stress-free", "wanted": "its permittivity, stiffness and piezoelectric constants", "series": ["AlN with 3 X on cation sites and 1 anion vacancy, in a cell of 48 formula units, stress-free: the element X changes", "Wurtzites with 3 Be on cation sites and 1 anion vacancy, in a cell of 48 formula units, stress-free: the host changes", "AlN with 3n Be on cation sites and n anion vacancies, in a cell of 48 formula units, stress-free: the number n changes"], "method": "Plane-wave PAW DFT in our DFT code, at 0 K, in a neutral periodic cell of 48 formula units, Al45Be3N47, with a smooth cutoff centred at 570 eV (510 in HSE06). Structures were searched with the learned potential PET-MAD, and relaxed on the forces of r²SCAN+rVV10. The cations are in one fixed quasi-random arrangement. Vacancies and guest anions are on the lowest sites that a search of the stress-free phase found. The cell's a and c are relaxed, and it keeps its hexagonal shape. Values in r²SCAN, PBEsol, LDA and HSE06 are each relaxed again in that functional, on its own lattice. Gaps are between the last filled and the first empty level on four k-points that include Γ, after a search for lower electronic states. Optical permittivities and Born charges are by perturbation theory, on k-points that our DFT code refines. The ions' harmonic response, the stiffness and the Berry phases are by finite differences on the k-point (¼, ¼, ¼), and in HSE06 on those four points.", "definitions": "Permittivities are relative and at fixed strain, stiffnesses are at fixed field, and piezoelectric constants are the proper ones. All are those of one domain, with no part from moving walls, hopping defects or a change of phase. Axis 3 is c, from a cation to the anion that it bonds along c, and the tensors are averaged about it. d33f = e33/C33 and e31f = e31 − e33·C13/C33 are a clamped film's, kt² = e33²/(e33² + ε₀·ε33·C33), and the sound speed is the longitudinal one at open circuit. The effective polar frequency is that at which one vibration with all the Born charges' strength would give the ions' part of the permittivity. The shifts are means along axis 3, for a field or a strain along it, and linearity is tested only there. Coordinations are Hoppe's effective ones.", "known_errors": ["Mean errors of r²SCAN+rVV10 against measurements at room temperature, with marks that were set beforehand: undoped wurtzites' stiffness, 5% on 15 values (mark 10%); undoped wurtzites' piezoelectric constants, 17% on 6 values (mark 20%); undoped wurtzites' static permittivity, 8% on 5 values (mark 15%); AlScN's stiffness, 5% on 14 values (mark 10%) and 8% on 6 changes with doping (mark 50%); AlScN's piezoelectric constants e, 10% on 11 values (mark 20%) and 22% on 2 changes with doping (mark 50%); AlScN's piezoelectric constants d, 13% on 7 values (mark 30%); d33 in wurtzite alloys other than AlScN, 57% on 4 values (mark 30%), which misses; their gain in d33, 37% on 6 changes with doping (mark 50%); AlN alloys' coupling, 36% on 7 values (mark 30%) and 65% on 2 changes with doping (mark 50%), which misses; AlN alloys' sound speed, 6% on 5 values (mark 7%) and 20% on 3 changes with doping (mark 50%); AlN alloys' static permittivity, 19% on 8 values (mark 20%); wurtzites' optical permittivity, 12% on 11 values (mark 10%) and 37% on 5 changes with doping (mark 50%), which misses.", "For AlN and its alloys alone, the sizes were off by these amounts: static permittivity −35 to +15% (9 values); constants e −13 to +24% (14 values); constants d −22 to +28% (9 values); coupling −4 to +94% (7 values); stiffness −16 to +14% (19 values); optical permittivity −6 to −3% (3 values).", "Most alloys' measured values are films' or resonators', and laboratories differ by up to about half, so that error may not all be the method's. Strained films, GaN's piezoelectric constants and hosts other than AlN, GaN and ZnO weren't checked against measurements.", "Against denser k-meshes, in three alloys, the semilocal permittivities, stiffnesses and e33 moved by 0.2% at most, and the shears' e by under 2%.", "In 8 polar cells VASP, along our DFT code's patterns of shifts, differed on average by 12.6% in the ions' part of ε33, 1.2% in e33 and 0.3% in C33.", "In 12 nitride alloys, the standard deviation between two or three quasi-random arrangements was 0 to 8% in e33, 1 to 12% in d33f and 0 to 5% in ε33."], "phases": {"wurtzite": {"static_permittivity_33": {"r²SCAN+rVV10": 9.36, "r²SCAN": 9.36, "PBEsol": 10.02, "LDA": 9.76, "HSE06": 9.27}, "static_permittivity_11": {"r²SCAN+rVV10": 7.95, "r²SCAN": 7.98, "PBEsol": 8.45, "LDA": 8.25, "HSE06": 7.91}, "optical_permittivity_33": {"r²SCAN+rVV10": 4.45, "r²SCAN": 4.42, "PBEsol": 4.86, "LDA": 4.76, "HSE06": 4.33}, "optical_permittivity_11": {"r²SCAN+rVV10": 4.23, "r²SCAN": 4.21, "PBEsol": 4.6, "LDA": 4.51, "HSE06": 4.14}, "e33_C_per_m2": {"r²SCAN+rVV10": 1.53, "r²SCAN": 1.48, "PBEsol": 1.61, "LDA": 1.67, "HSE06": 1.54}, "e31_C_per_m2": {"r²SCAN+rVV10": -0.54, "r²SCAN": -0.51, "PBEsol": -0.58, "LDA": -0.61, "HSE06": -0.53}, "e15_C_per_m2": {"r²SCAN+rVV10": -0.28, "r²SCAN": -0.26, "PBEsol": -0.31, "LDA": -0.33, "HSE06": -0.28}, "d33_pm_per_V": {"r²SCAN+rVV10": 5.6, "r²SCAN": 5.3, "PBEsol": 6.6, "LDA": 6.6, "HSE06": 5.7}, "d31_pm_per_V": {"r²SCAN+rVV10": -2.2, "r²SCAN": -2.1, "PBEsol": -2.6, "LDA": -2.6, "HSE06": -2.2}, "d15_pm_per_V": {"r²SCAN+rVV10": -2.4, "r²SCAN": -2.2, "PBEsol": -3.0, "LDA": -3.0, "HSE06": -2.4}, "d33f_pm_per_V": {"r²SCAN+rVV10": 4.29, "r²SCAN": 4.14, "PBEsol": 4.92, "LDA": 4.89, "HSE06": 4.34}, "e31f_C_per_m2": {"r²SCAN+rVV10": -0.99, "r²SCAN": -0.94, "PBEsol": -1.09, "LDA": -1.14, "HSE06": -1.0}, "thickness_coupling_kt2_percent": {"r²SCAN+rVV10": 7.3, "r²SCAN": 6.9, "PBEsol": 8.2, "LDA": 8.7, "HSE06": 7.5}, "C33_GPa": {"r²SCAN+rVV10": 356, "r²SCAN": 356, "PBEsol": 327, "LDA": 343, "HSE06": 354}, "C11_GPa": {"r²SCAN+rVV10": 381, "r²SCAN": 379, "PBEsol": 353, "LDA": 370, "HSE06": 379}, "C12_GPa": {"r²SCAN+rVV10": 134, "r²SCAN": 131, "PBEsol": 130, "LDA": 137, "HSE06": 134}, "C13_GPa": {"r²SCAN+rVV10": 105, "r²SCAN": 103, "PBEsol": 104, "LDA": 110, "HSE06": 107}, "C44_GPa": {"r²SCAN+rVV10": 115, "r²SCAN": 116, "PBEsol": 105, "LDA": 109, "HSE06": 116}, "sound_speed_along_c_km_per_s": {"r²SCAN+rVV10": 10.98, "r²SCAN": 10.97, "PBEsol": 10.62, "LDA": 10.76, "HSE06": 10.95}, "gap_eV": {"r²SCAN+rVV10": 2.21, "r²SCAN": 2.33, "PBEsol": 1.87, "LDA": 1.87, "HSE06": 3.18}, "lattice_constants_A": {"r²SCAN+rVV10": [3.1, 4.95], "r²SCAN": [3.104, 4.957], "PBEsol": [3.109, 4.96], "LDA": [3.085, 4.92], "HSE06": [3.101, 4.946]}, "what_explains_them_in_r²SCAN+rVV10": {"c_over_a": 1.597, "mean_u": 0.3843, "least_and_most_buckling_of_a_column_A": [0.08, 0.69], "volume_per_cation_site_A3": 20.6, "density_g_per_cm3": 3.189, "by_element": {"Al": {"coordination": 3.9, "bond_A": 1.883, "bader_charge_e": 2.5, "born_charge_11_33_e": [2.51, 2.67], "shift_against_N_pm_per_MV_per_cm": 0.21, "shift_against_N_pm_per_percent_of_strain": 0.98}, "Be": {"coordination": 3.5, "bond_A": 1.773, "bader_charge_e": 1.73, "born_charge_11_33_e": [1.68, 1.85], "shift_against_N_pm_per_MV_per_cm": 0.23, "shift_against_N_pm_per_percent_of_strain": 0.15}, "N": {"coordination": 4.0, "bond_A": 1.876, "bader_charge_e": -2.5, "born_charge_11_33_e": [-2.51, -2.67]}}, "largest_shear_stress_that_the_held_shape_leaves_GPa": 0.3, "vacancies'_and_guest_anions'_sites": [{"what": "anion vacancy", "bonded_sites": ["Al", "Al", "Al", "Be"], "nearest_dopant_A": 1.9}], "effective_polar_frequency_11_33_per_cm": [662, 613], "ions'_part_of_the_permittivity_33": {"linear": 4.91, "between fields of ±1 MV/cm": 4.91}, "with_the_ions_clamped": {"e33_C_per_m2": -0.39, "C33_GPa": 459}, "ions'_part_of_e33_C_per_m2": {"linear": 1.91, "between strains of ±0.5%": 1.91}}}}, "changes": {"from": "AlN, stress-free", "the wurtzite phase's static permittivity along c": {"r²SCAN+rVV10": 0.21, "r²SCAN": 0.19, "PBEsol": 0.23, "LDA": 0.23, "HSE06": 0.12, "methods_agree_on_the_sign": "yes"}, "the wurtzite phase's e33, in C/m²": {"r²SCAN+rVV10": 0.02, "r²SCAN": 0.02, "PBEsol": 0.02, "LDA": 0.03, "HSE06": 0.01, "methods_agree_on_the_sign": "too close to tell"}, "the wurtzite phase's d33 with its plane clamped, in pm/V": {"r²SCAN+rVV10": 0.37, "r²SCAN": 0.33, "PBEsol": 0.44, "LDA": 0.46, "HSE06": 0.32, "methods_agree_on_the_sign": "yes"}, "the wurtzite phase's thickness coupling kt², in %": {"r²SCAN+rVV10": 0.5, "r²SCAN": 0.5, "PBEsol": 0.6, "LDA": 0.8, "HSE06": 0.4, "methods_agree_on_the_sign": "yes"}, "the wurtzite phase's C33, in GPa": {"r²SCAN+rVV10": -28, "r²SCAN": -28, "PBEsol": -27, "LDA": -28, "HSE06": -27, "methods_agree_on_the_sign": "yes"}}, "r²SCAN+rVV10_structure_of_the_wurtzite_phase": {"cell_A": [[9.301, 0.0, 0.0], [0.0, 10.74, 0.0], [0.0, 0.0, 9.9]], "fractional_positions": {"Al": "0.0008 0.9978 0.0013; 0.1674 0.2484 0.0011; 0.0013 0.1639 0.2515; 0.1683 0.4154 0.2525; 0.0041 0.9993 0.4986; 0.1693 0.2468 0.4994; 0.0031 0.1623 0.7498; 0.1724 0.4159 0.7490; 0.0036 0.5023 0.0034; 0.1677 0.7510 0.0020; 0.9979 0.6681 0.2520; 0.1696 0.9163 0.2552; 0.0009 0.5013 0.4984; 0.1700 0.7530 0.4999; 0.0016 0.6688 0.7519; 0.1705 0.9164 0.7464; 0.3331 0.9992 0.9993; 0.4986 0.2480 0.9977; 0.3333 0.1618 0.2556; 0.4917 0.4110 0.2439; 0.4974 0.2508 0.5035; 0.3326 0.1648 0.7458; 0.3332 0.5002 0.9979; 0.4984 0.7507 0.0073; 0.3369 0.6660 0.2515; 0.4985 0.9159 0.2554; 0.3378 0.4989 0.5042; 0.4990 0.7537 0.4954; 0.3359 0.6637 0.7517; 0.4949 0.9220 0.7458; 0.6652 0.9985 0.0013; 0.8320 0.2450 0.0029; 0.6646 0.1654 0.2517; 0.8402 0.4129 0.2446; 0.6621 0.0009 0.4996; 0.8322 0.2510 0.4983; 0.6621 0.1697 0.7510; 0.8659 0.4000 0.7651; 0.6621 0.4998 0.0079; 0.8341 0.7496 0.0075; 0.8316 0.9151 0.2519; 0.6650 0.5063 0.4193; 0.8321 0.7510 0.4958; 0.6653 0.7006 0.7627; 0.8345 0.9213 0.7498", "Be": "0.3339 0.0006 0.5027; 0.4613 0.3958 0.7694; 0.6660 0.6828 0.2515", "N": "0.0003 0.9979 0.1922; 0.1671 0.2488 0.1924; 0.9991 0.1675 0.4421; 0.1682 0.4166 0.4441; 0.0010 0.9988 0.6907; 0.1645 0.2506 0.6914; 0.9992 0.1659 0.9409; 0.1653 0.4158 0.9399; 0.0026 0.5000 0.1920; 0.1674 0.7490 0.1929; 0.0008 0.6676 0.4433; 0.1720 0.9189 0.4444; 0.0004 0.5011 0.6918; 0.1688 0.7474 0.6922; 0.9996 0.6670 0.9427; 0.1665 0.9160 0.9393; 0.3336 0.9983 0.1890; 0.4981 0.2464 0.1885; 0.3344 0.1630 0.4451; 0.4986 0.4156 0.4359; 0.3321 0.0013 0.6862; 0.4983 0.2585 0.6960; 0.3322 0.1658 0.9385; 0.5003 0.4161 0.9373; 0.3313 0.4993 0.1883; 0.5051 0.7486 0.1952; 0.3342 0.6644 0.4432; 0.4944 0.9206 0.4449; 0.3425 0.4952 0.6965; 0.4989 0.7510 0.6894; 0.3341 0.6669 0.9425; 0.5003 0.9149 0.9388; 0.6659 0.9998 0.1922; 0.8338 0.2472 0.1916; 0.6656 0.1690 0.4430; 0.8348 0.4177 0.4386; 0.6663 0.0023 0.6922; 0.8332 0.2495 0.6914; 0.6665 0.1655 0.9414; 0.8318 0.4171 0.9456; 0.6661 0.4993 0.2056; 0.8282 0.7480 0.1952; 0.6659 0.6732 0.4360; 0.8330 0.9188 0.4431; 0.8341 0.7506 0.6903; 0.6666 0.6643 0.9420; 0.8325 0.9149 0.9412"}}, "run_times": ["one phase's search with PET-MAD, and its r²SCAN+rVV10 relaxations in our DFT code, 2 runs (95 atoms): 438 to 1,087 s each on 8 vCPUs (Intel Xeon).", "r²SCAN+rVV10 relaxations and responses to fields and strains, for 1 phase, in our DFT code (95 atoms): 755 s on 16 vCPUs (Intel Xeon 6975P-C).", "the phases relaxed again in r²SCAN, in our DFT code, with steps from PET-MAD (95 atoms): 46 s on 8 vCPUs (AMD EPYC).", "r²SCAN relaxations and responses to fields and strains, for 1 phase, in our DFT code (95 atoms): 921 s on 16 vCPUs (Intel Xeon Platinum 8259CL).", "the phases relaxed again in PBEsol, in our DFT code, with steps from PET-MAD (95 atoms): 66 s on 8 vCPUs (Intel Xeon).", "PBEsol relaxations and responses to fields and strains, for 1 phase, in our DFT code (95 atoms): 644 s on 16 vCPUs (AMD EPYC 9755).", "the phases relaxed again in LDA, in our DFT code, with steps from PET-MAD (95 atoms): 32 s on 8 vCPUs (AMD EPYC).", "LDA relaxations and responses to fields and strains, for 1 phase, in our DFT code (95 atoms): 412 s on 16 vCPUs (Intel Xeon 6975P-C).", "HSE06 relaxations and responses to fields and strains, for 1 phase, in our DFT code (95 atoms): 3,327 s on 16 vCPUs (Intel Xeon 6975P-C)."]}